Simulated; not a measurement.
{"formula": "YAu", "space_group": "Pm-3m", "property": "electron–phonon coupling and superconductivity", "method": {"name": "An attempt at harmonic phonons and their coupling to the electrons by linear response in PBEsol, with spin–orbit coupling", "program": "dft", "known_error": "In our tests on 11 heavy superconductors it gave 0.4 to 3.4 times the measured transition temperatures, and typically 0.8 times."}, "notes": ["The second relaxation has no spin–orbit coupling.", "It's in PBEsol since we don't run r²SCAN's linear response with spin–orbit coupling.", "The remaining notes are on the crystal's structure and ground state.", "A real form can lie above another if it is made at high pressure or temperature. DFT can also misrank two forms, as r²SCAN puts rutile above anatase, and hcp Co above bcc."], "values": {"electron_phonon_coupling_lambda": null, "superconducting_temperature_K": null}, "structure": {"cell": {"a": 3.585}, "sites": [["Y", "1a", 0, 0, 0], ["Au", "1b", 0.5, 0.5, 0.5]], "relaxed_in": "r²SCAN", "starting_structure": "a measured one from the Crystallography Open Database"}, "ground_state": {"method": "r²SCAN", "program": "dft", "energy_above_hull_meV_per_atom": 41, "magnetic_order": "none"}, "notes_on_the_results": {"notes": ["No value is given. In PBEsol it has an imaginary harmonic phonon, of 2.2i meV at q = (0.5, 0.5, 0) in the reciprocal axes of the cell that is given. The crystal may distort, or be held by its atoms' own motion, or the functional may be wrong. A mode this small can also come from too few k-points. Over the two modes of that frequency, Au has 88% of the atoms' mean square displacement and Y 12%. Of the mean square motion between Au and its nearest neighbours (Y), 12% is along the bonds and the rest across them. There were 3 runs, in which the phonons' mesh, the k-points and the Fermi surface's mesh stood for supercells of the following widths. At 15, 45 and 121 Å, some phonons came out imaginary between the calculated wavevectors. At 18, 53 and 135 Å, the same happened. At 20, 40 and 141 Å, a calculated phonon was imaginary, at 2.2i meV. For the linear response, the crystal was first relaxed again in PBEsol, where its volume is 2.9% smaller.", "The remaining notes are on the crystal's structure and ground state.", "The crystal lies 41 meV per atom above another structure of this formula, one from the Materials Project in space group Cmcm."]}, "run_times": {"this_property": ["PBEsol single point (2 atoms, 256 k-points): 3 s on 4 vCPUs (Intel Xeon).", "PBEsol relaxation, 2 runs (2 atoms): 7 s (2,048 k-points, 5 steps) and 10 s (4,394 k-points, 4 steps) on 4 vCPUs (Intel Xeon).", "PBEsol+SOC DFPT electron–phonon coupling with its ground state, Boltzmann resistivity and Eliashberg equations, completed despite an imaginary phonon, 3 runs (2 atoms): from 2.4 min (1,024 k-points, 128-point q-mesh, 43,904-point fine k- and q-mesh) to 3.0 min (1,458 k-points, 54-point q-mesh, 27,648-point fine k- and q-mesh) on 60 vCPUs (Intel Xeon), summing to 8.0 min.", "Together these used 8.0 vCPU-hours."]}}